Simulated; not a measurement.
{"formula": "Ba3Sr2Ag2", "space_group": "C2/m", "property": "Bader charges", "method": {"name": "r²SCAN, with Bader's analysis of the density", "program": "our DFT code", "known_error": "In our tests on over 100 crystals, our DFT code's and VASP's mean charges of an element differed by 0.01 e in the median, and by about 0.3 e at most, in perchlorates, where our DFT code's match a calculation with all the electrons."}, "notes": ["Sites are numbered by element in the order of the structure's list, and are given only where an element's atoms differ by 0.05 e or more.", "A Bader charge is not an oxidation state: in a salt it's usually smaller, and in an alloy it also counts how the atoms share the space.", "Our own script averages the atoms' charges, and gives any maximum of the density on a bond between two like atoms of a non-metal or metalloid to those atoms.", "Electrons between the atoms, as in an electride, count as an atom's unless the density has a maximum there."], "caution": "The crystal's structure or ground state is in some doubt; see the notes after the results.", "values": {"mean_charges_e": {"Ba": 0.81, "Sr": 0.62, "Ag": -1.84}, "charges_of_unlike_sites_e": {"Ba1": 0.87, "Ba2": 0.79}, "mean_basin_volumes_Å3": {"Ba": 41.7, "Sr": 43.0, "Ag": 54.2}}, "structure": {"cell": {"a": 14.911, "b": 4.449, "c": 10.779, "beta": 116.61}, "sites": [["Ba", "2a", 0, 0, 0], ["Ba", "4i", 0.1156, 0, 0.4298], ["Sr", "4i", 0.3235, 0, 0.1875], ["Ag", "4i", 0.3216, 0, 0.7654]], "relaxed_in": "r²SCAN", "starting_structure": "a calculated one from the Alexandria database"}, "ground_state": {"method": "r²SCAN", "program": "our DFT code", "energy_above_hull_meV_per_atom": 31, "magnetic_order": "none", "kind_of_order_is_decided_in_this_method": false}, "notes_on_the_results": {"notes": ["The remaining notes are on the crystal's structure and ground state.", "Another structure of this formula, one from Alexandria in space group C2/m too, with much the same sites, lies 7 meV per atom below the crystal.", "A rougher run with a net moment of 1 μB held in the primitive cell lay 6.5 meV per atom lower, so a state with moments probably lies lower."]}, "run_times": {"this_property": ["Our DFT code, r²SCAN single point with Bader charges (7 atoms, 288 k-points): 16 s on 16 vCPUs (AMD EPYC)."]}}